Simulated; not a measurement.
{"formula": "C5H10Cl4N3O2P3", "space_group": "P-1", "property": "orbital make-up of the electronic states", "method": {"name": "r²SCAN+rVV10, with Löwdin's projections of the states", "program": "our DFT code", "known_error": "In our tests on 61 crystals, our DFT code and VASP agreed within 0.05 eV on a centre and 1 point on a share nine times in ten, but another choice of orbitals often changes a share by 10 to 60% of itself, and typically moves a centre by 0.1 eV, or by 0.3 for an early metal's d and 0.7 for a metal's p."}, "notes": ["Our DFT code projects the states on free atoms' orbitals, made orthogonal by Löwdin's method, and our own script averages over energy, so counts and shares are approximate.", "A shell's centre is the mean energy of the middle 80% of its filled states, over all its element's atoms, and its marks are the means around their 10% and 90% points. Its count includes its share of the bonds, so a formally empty shell has one too.", "Energies are from the valence-band top, and states are counted down to −12 eV. A shell may have gaps between its marks, so its centre is a mean and needn't be a level. Weight in a distant band can pull a mark far out, and the centre too.", "The shares of the highest filled and the lowest empty state are means over any states that are degenerate with them. Those within 0.3 eV can differ, since a flatter band nearby can outweigh that state.", "The remaining notes are on the crystal's structure and ground state.", "In a crystal of molecules, the gap in r²SCAN+rVV10 was typically 35 to 45% narrower than by G₀W₀ in our tests."], "caution": "Some of these results are doubtful; see the notes after them.", "structure": {"cell": {"a": 7.813, "b": 9.642, "c": 10.524, "alpha": 70.58, "beta": 71.04, "gamma": 73.28}, "sites": [["C", "2i", 0.0804, 0.1621, 0.2785], ["C", "2i", 0.2835, 0.1119, 0.2814], ["C", "2i", 0.3, 0.9758, 0.4062], ["C", "2i", 0.3544, 0.2379, 0.2934], ["C", "2i", 0.3941, 0.0646, 0.1484], ["H", "2i", -0.0026, 0.1962, 0.3729], ["H", "2i", 0.027, 0.0728, 0.2707], ["H", "2i", 0.062, 0.2594, 0.1903], ["H", "2i", 0.2377, 0.0077, 0.504], ["H", "2i", 0.2354, 0.8896, 0.4049], ["H", "2i", 0.2756, 0.2702, 0.3895], ["H", "2i", 0.3399, 0.3369, 0.206], ["H", "2i", 0.3395, 0.9791, 0.1353], ["H", "2i", 0.3957, 0.16, 0.0566], ["H", "2i", 0.4995, 0.2029, 0.295], ["P", "2i", 0.0129, 0.2934, 0.7512], ["P", "2i", 0.2751, 0.4242, 0.7625], ["P", "2i", 0.3726, 0.1363, 0.7261], ["O", "2i", 0.4122, 0.9955, 0.8501], ["O", "2i", 0.5079, 0.0922, 0.5916], ["N", "2i", 0.0692, 0.4345, 0.7609], ["N", "2i", 0.1684, 0.1555, 0.716], ["N", "2i", 0.422, 0.2773, 0.7452], ["Cl", "2i", 0.1393, 0.6346, 0.3876], ["Cl", "2i", 0.1726, 0.7821, 0.071], ["Cl", "2i", 0.2655, 0.471, 0.9382], ["Cl", "2i", 0.3676, 0.6034, 0.6195]], "relaxed_in": "r²SCAN+rVV10", "starting_structure": "a measured one from the Crystallography Open Database"}, "values": {"filled_shells": {"C 2p": {"electrons_per_atom": 3.1, "centre_eV": -3.85, "lower_mark_eV": -8.3, "upper_mark_eV": -1.2}, "H 1s": {"electrons_per_atom": 0.8, "centre_eV": -4.72, "lower_mark_eV": -11.3, "upper_mark_eV": -1.4}, "P 3p": {"electrons_per_atom": 1.5, "centre_eV": -5.8, "lower_mark_eV": -8.9, "upper_mark_eV": -2.6}, "O 2p": {"electrons_per_atom": 4.8, "centre_eV": -3.84, "lower_mark_eV": -9.1, "upper_mark_eV": -0.7}, "N 2p": {"electrons_per_atom": 4.4, "centre_eV": -2.57, "lower_mark_eV": -8.2, "upper_mark_eV": -0.3}, "Cl 3p": {"electrons_per_atom": 5.2, "centre_eV": -2.6, "lower_mark_eV": -5.6, "upper_mark_eV": -1.0}}, "shares_within_0.3_eV_of_the_valence_band_top_percent": {"N 2p": 47, "O 2p": 25, "Cl 3p": 16, "C 2p": 6, "H 1s": 3, "P 3p": 1, "the rest": 2}, "shares_within_0.3_eV_of_the_conduction_band_bottom_percent": {"Cl 3p": 38, "P 3p": 17, "N 2p": 1, "O 2p": 1, "H 1s": 1, "C 2p": 1, "the rest": 42}, "shares_of_the_highest_filled_state_percent": {"N 2p": 45, "O 2p": 27, "Cl 3p": 16, "C 2p": 6, "H 1s": 3, "P 3p": 1, "the rest": 2}, "shares_of_the_lowest_empty_state_percent": {"Cl 3p": 38, "P 3p": 19, "N 2p": 1, "H 1s": 1, "O 2p": 1, "the rest": 41}}, "ground_state": {"method": "r²SCAN+rVV10", "program": "our DFT code", "energy_above_hull_meV_per_atom": 175, "magnetic_order": "none"}, "notes_on_the_results": {"notes": ["What a shell has below the lowest energy that is counted, as in the 2s bands of N, O and F, is left out, so its count can be short. That limit may run through a band here, so the marks and centres of H 1s may depend on it.", "The rest of the states lies in shells that aren't named, such as most elements' outer s, or in no orbital, as between the atoms. At the conduction-band bottom it is so large that the named shells are a poor description."]}, "run_times": {"this_property": ["Our DFT code, r²SCAN+rVV10 single point with density of states (54 atoms, 36 k-points, 336-point k-mesh for the density of states): 3.4 min on 16 vCPUs (Intel Xeon)."]}}